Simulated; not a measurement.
{"formula": "Bi3SiO7", "space_group": "P6_3", "property": "Bader charges", "method": {"name": "r²SCAN, with Bader's analysis of the density", "program": "our DFT code", "known_error": "In our tests on over 100 crystals, our DFT code's and VASP's mean charges of an element differed by 0.01 e in the median, and by about 0.3 e at most, in perchlorates, where our DFT code's match a calculation with all the electrons."}, "notes": ["Sites are numbered by element in the order of the structure's list, and are given only where an element's atoms differ by 0.05 e or more.", "A Bader charge is not an oxidation state: in a salt it's usually smaller, and in an alloy it also counts how the atoms share the space.", "Our own script averages the atoms' charges, and gives any maximum of the density on a bond between two like atoms of a non-metal or metalloid to those atoms.", "Electrons between the atoms, as in an electride, count as an atom's unless the density has a maximum there.", "The values leave out spin–orbit coupling.", "The remaining notes are on the crystal's structure and ground state.", "Without a U, r²SCAN can turn an insulating oxide or halide with moments into a metal.", "r²SCAN can give a metal moments that are too large, or that the real one lacks, and can choose the wrong order."], "caution": "The crystal's structure or ground state is in some doubt; see the notes after the results.", "structure": {"cell": {"a": 8.126, "c": 5.351}, "sites": [["Bi", "6c", 0.0973, 0.3429, 0], ["Si", "2b", "1/3", "2/3", 0.5251], ["O", "2b", "1/3", "2/3", 0.2198], ["O", "6c", 0.0841, 0.2425, 0.3739], ["O", "6c", 0.1205, 0.5891, 0.6467]], "relaxed_in": "r²SCAN", "starting_structure": "a calculated one from the Materials Project"}, "values": {"mean_charges_e": {"Bi": 2.05, "Si": 3.29, "O": -1.35}, "charges_of_unlike_sites_e": {"O1": -1.51, "O2": -1.18, "O3": -1.47}, "mean_basin_volumes_Å3": {"Bi": 17.3, "Si": 2.8, "O": 14.0}}, "ground_state": {"method": "r²SCAN", "program": "our DFT code", "energy_above_hull_meV_per_atom": 105, "magnetic_order": "ferromagnetic", "kind_of_order_is_decided_in_this_method": false}, "notes_on_the_results": {"notes": ["The remaining notes are on the crystal's structure and ground state.", "The magnetic order is undecided, since a rougher run with opposed spins, which are slight within the atomic spheres, ended near or below parallel spins and wasn't followed up.", "The ground state's Fermi level lies about 0.3 eV below a gap of about 3.4 eV, with 2 holes between them for every 22 atoms.", "By the formula's charges, its Bi has a partly filled s shell, so in the real crystal those ions may split into two valences, and have no moments. In our tests the lowest forms of BaBiO₃, SrBiO₃ and BiO₂ had two Bi sites and no moments."]}, "run_times": {"this_property": ["Our DFT code, r²SCAN single point with Bader charges (22 atoms, 324 k-points, spin-polarised): 61 s on 16 vCPUs (AMD EPYC)."]}}